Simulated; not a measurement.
{"formula": "Na2TiSiS5", "space_group": "Cmc2_1", "property": "electric field gradients and quadrupole couplings", "method": {"name": "r²SCAN", "program": "dft", "known_error": "In our tests on 74 crystals, 83 quadrupole couplings of various elements lay typically 10% from the measured ones, and within 25% four times in five, though small ones can be far off."}, "notes": ["The gradients are for atoms at rest. Vzz is the tensor's principal value of largest size. A coupling is the size of eQVzz/h, for the isotope's tabulated quadrupole moment Q (Stone, IAEA, INDC(NDS)-0833, 2021). A site's number counts its element's sites in the structure's order.", "The remaining notes are on the crystal's structure and ground state.", "The gap in r²SCAN is typically 20 to 30% too narrow, by our tests."], "caution": "Some of these results are doubtful; see the notes after them.", "values": {"sites": {"Na1": {"Vzz_1e21_V_per_m2": -0.93, "asymmetry": 0.94, "Vzz_axis": "at 45° to its shortest bond (to S)", "isotope": "23Na", "quadrupole_coupling_size_MHz": 2.33, "highest_NQR_line_MHz": 1.33}, "Na2": {"Vzz_1e21_V_per_m2": 0.194, "asymmetry": 0.43, "Vzz_axis": "at 69° to its shortest bond (to S)", "isotope": "23Na", "quadrupole_coupling_size_MHz": 0.489, "highest_NQR_line_MHz": 0.252}, "Ti": {"Vzz_1e21_V_per_m2": 2.56, "asymmetry": 0.66, "isotope": "49Ti", "quadrupole_coupling_size_MHz": 15.3, "highest_NQR_line_MHz": 3.13}, "Si": {"Vzz_1e21_V_per_m2": -3.89, "asymmetry": 0.2}, "S1": {"Vzz_1e21_V_per_m2": 11.5, "asymmetry": 0.87, "isotope": "33S", "quadrupole_coupling_size_MHz": 19.4, "highest_NQR_line_MHz": 10.8}, "S2": {"Vzz_1e21_V_per_m2": -2.38, "asymmetry": 0.3, "isotope": "33S", "quadrupole_coupling_size_MHz": 4.0, "highest_NQR_line_MHz": 2.03}, "S3": {"Vzz_1e21_V_per_m2": 7.3, "asymmetry": 0.2, "isotope": "33S", "quadrupole_coupling_size_MHz": 12.2, "highest_NQR_line_MHz": 6.17}, "S4": {"Vzz_1e21_V_per_m2": -1.64, "asymmetry": 0.96, "isotope": "33S", "quadrupole_coupling_size_MHz": 2.76, "highest_NQR_line_MHz": 1.58}, "S5": {"Vzz_1e21_V_per_m2": 12.1, "asymmetry": 0.33, "isotope": "33S", "quadrupole_coupling_size_MHz": 20.2, "highest_NQR_line_MHz": 10.3}}}, "structure": {"cell": {"a": 3.519, "b": 17.176, "c": 12.46}, "sites": [["Na", "4a", 0, 0.1122, 0], ["Na", "4a", 0, 0.1219, 0.3503], ["Ti", "4a", 0, 0.223, 0.628], ["Si", "4a", 0, 0.431, 0.2462], ["S", "4a", 0, 0.0509, 0.6398], ["S", "4a", 0, 0.2896, 0.0011], ["S", "4a", 0, 0.3083, 0.2702], ["S", "4a", 0, 0.3468, 0.6684], ["S", "4a", 0, 0.4911, 0.3871]], "relaxed_in": "r²SCAN", "starting_structure": "a calculated one from the Alexandria database"}, "ground_state": {"method": "r²SCAN", "program": "dft", "energy_above_hull_meV_per_atom": 41, "magnetic_order": "none"}, "notes_on_the_results": {"notes": ["Where the asymmetry is near 1, Vzz's sign and axis say little."]}, "run_times": {"this_property": ["r²SCAN single point with electric field gradients (18 atoms, 135 k-points): 24 s on 4 vCPUs (AMD EPYC)."]}}